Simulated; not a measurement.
{"formula": "YSc2Ga", "space_group": "Cmcm", "property": "plasma frequency and Fermi velocity", "method": {"name": "r²SCAN", "program": "The DFT code and BoltzTraP2 26.3.1", "known_error": "In our tests on 28 metals, its plasma frequencies missed the measured ones by 13% in the median and were mostly too high, most of all in the magnets Fe and FeSn, at 1.7 and 2.6 times the measured."}, "notes": ["BoltzTraP2 interpolated the bands from 1254 irreducible k-points. The sums over the Fermi surface are at 300 K, without spin–orbit coupling. The plasma frequency is Drude's, unscreened. All electrons are taken to have one mean free path λ, which isn't calculated. Correlations that make electrons heavier are left out.", "These are the figures of the magnetic order that is given, and can change much with that order.", "The remaining notes are on the crystal's structure and ground state.", "r²SCAN can give a metal moments that are too large, or that the real one lacks, and can choose the wrong order."], "caution": "The crystal's structure or ground state is in some doubt; see the notes after the results.", "structure": {"cell": {"a": 3.648, "b": 11.711, "c": 9.082}, "sites": [["Y", "4c", 0, 0.0527, 0.25], ["Sc", "8f", 0, 0.3591, 0.0455], ["Ga", "4c", 0, 0.757, 0.25]], "relaxed_in": "r²SCAN", "starting_structure": "a calculated one from the Alexandria database"}, "values": {"plasma_frequency_eV": 2.86, "rms_fermi_velocity_1e5_m_per_s": 3.18, "resistivity_times_mean_free_path_1e-16_ohm_m2": 20.8, "lowest_plasma_frequency_eV": 1.47, "highest_plasma_frequency_eV": 4.11, "resistivity_times_mean_free_path_along_best_axis_1e-16_ohm_m2": 10.9, "resistivity_times_mean_free_path_along_worst_axis_1e-16_ohm_m2": 65.6, "spin_polarisation_of_current_percent": 35}, "ground_state": {"method": "r²SCAN", "program": "dft", "energy_above_hull_meV_per_atom": 59, "magnetic_order": "ferromagnetic"}, "notes_on_the_results": {"notes": ["The plasma frequency is 4.11 eV along a, 2.33 along c and 1.47 along b, with a root mean square of 2.86.", "The resistivity times λ is 10.9 × 10⁻¹⁶ Ω m² along a, 26.6 along c and 65.6 along b, with a harmonic mean of 20.8.", "The mean plasma frequency is 2.34 eV for the majority spin and 1.63 eV for the minority spin, which add in squares. In these sums the two spins have 0.46 and 0.29 states per eV and atom, with root-mean-square velocities of 3.35 and 2.91 × 10⁵ m/s. With one relaxation time, the current's spin polarisation is 35%, in favour of the majority spin.", "The remaining notes are on the crystal's structure and ground state.", "The crystal's relaxation moved far from the starting structure."]}, "run_times": {"this_property": ["r²SCAN single point with band energies, 8 runs (8 atoms, 432 k-points, spin-polarised): from 22 s (bands at 320 k-points) to 42 s (bands at 627 k-points) on 16 vCPUs, summing to 4.3 min.", "BoltzTraP2, band interpolation and Boltzmann transport, 4 runs (8 atoms, 14 bands): from 4 s (484 irreducible k-points) to 12 s (1,254 irreducible k-points) on 4 vCPUs (AMD EPYC), summing to 26 s.", "Together these used 71 vCPU-minutes."]}}